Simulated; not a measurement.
{"formula": "Au2AgAl", "space_group": "P4/mmm", "property": "electric field gradients and quadrupole couplings", "method": {"name": "r²SCAN", "program": "dft", "known_error": "In our tests on 74 crystals, 83 quadrupole couplings of various elements lay typically 10% from the measured ones, and within 25% four times in five, though small ones can be far off."}, "notes": ["Spin–orbit coupling is left out, which can move the gradients at and beside Au. In our tests it moved some heavy elements' by next to nothing, and Bi's in Bi₂Se₃ by over half."], "caution": "Some of these results are doubtful; see the notes after them.", "structure": {"cell": {"a": 3.107, "c": 6.908}, "sites": [["Au", "2g", 0, 0, 0.2786], ["Ag", "1c", 0.5, 0.5, 0], ["Al", "1d", 0.5, 0.5, 0.5]], "relaxed_in": "r²SCAN", "starting_structure": "a calculated one from the Alexandria database"}, "values": {"sites": null}, "ground_state": {"method": "r²SCAN", "program": "dft", "energy_above_hull_meV_per_atom": 13, "magnetic_order": "none"}, "notes_on_the_results": {"notes": ["The gradients are for atoms at rest. Vzz is the tensor's principal value of largest size, in 10²¹ V/m², and η its asymmetry. C_Q is the size of eQVzz/h, for ¹⁹⁷Au, which has spin 3/2 and Q = +547 mb (Stone, IAEA, INDC(NDS)-0833, 2021). None is given as a value, since a gradient at Au didn't settle.", "The gradient at Au didn't settle, since its Vzz of about +0.45 changes by 0.27 on a coarser mesh of k-points.", "Vzz at other sites: Ag −0.17, Al +0.02.", "At another element's site that isn't called unsure, a coarser mesh of k-points may change the gradient by up to a quarter, or by 0.04 × 10²¹ V/m² where it is small.", "The remaining notes are on the crystal's structure and ground state.", "Learned potentials relaxed some other structures of this formula and put them higher, and DFT didn't calculate them, so one may still be lower."]}, "run_times": {"this_property": ["r²SCAN single point with electric field gradients (4 atoms, 14,872 k-points, 800 eV cutoff): 34 s on 16 vCPUs (AMD EPYC).", "r²SCAN single point with electric field gradients (4 atoms, 5,776 k-points, 800 eV cutoff): 29 s on 4 vCPUs (AMD EPYC).", "Together these used 11 vCPU-minutes."]}}